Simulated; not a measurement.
{"formula": "V6W5Ge", "space_group": "Immm", "property": "optical response and colour of a metal", "method": {"name": "r²SCAN", "program": "dft", "known_error": "In our tests on 21 metals, its reflectance near 633 nm missed the measured one by 4 percentage points in the median, but by 19 to 28 in copper, TiN and AuAl₂, and in an earlier test by 38 in VN."}, "notes": ["The spectrum is that of independent particles, without local fields or spin–orbit coupling. The free electrons' damping isn't calculated, but taken as 0.1 eV. The transitions between bands are smeared by 0.1 eV, and their lifetimes, which would smooth peaks and dips, are left out.", "A reflectance is a flat surface's at normal incidence, and the colour is that of its mirror reflection in daylight. They and ε are means over polarisations. The film is free-standing and has that mean ε, and the sunlight is AM1.5G. The sphere is far smaller than the wavelength, and a value for a range is a mean over photon energy. The dip is the lowest clear local minimum from 390 to 750 nm, and its place is only rough.", "The lowest plasmon is taken as the first energy at which ε₁ rises through zero with an ε₂ under 2, or under 5 if that zero is sharp. The strongest peak of energy loss can lie far higher. Over 8 eV ε₁ often grazes zero, so the plasmon can be many eV wide, and another zero could have counted. Its energy hasn't been tested against measurement."], "values": {"unscreened_plasma_energy_of_free_electrons_eV": 3.83, "least_unscreened_plasma_energy_over_polarisations_eV": 3.54, "polarisation_of_plasmon_and_onset": "along b", "lowest_plasmon_eV": 23.08, "interband_onset_eV": null, "reflectance_percent": {"450 nm": 53, "550 nm": 55, "633 nm": 58, "650 nm": 58}, "permittivity_at_633_nm": {"ε1": 0.58, "ε2": 27}, "dip_in_reflectance": {"wavelength_nm": 480, "reflectance_percent": 52}, "interband_ε2": {"0.5 eV": 79, "0.75 eV": 67, "1 eV": 60, "1.25 eV": 48, "1.5 eV": 37, "2 eV": 26, "3 eV": 24, "5 eV": 19}, "colour_CIELAB": {"L*": 79, "a*": 2, "b*": 2, "C*": 3}, "sunlight_absorbed_by_an_opaque_piece_percent": 38, "daylight_through_a_10_nm_film_percent": 18, "width_of_hyperbolic_range_eV": 0.0, "absorption_of_a_small_sphere_in_water_um2_per_um3": {"400 to 700 nm": 10, "700 to 1350 nm": 3.6}, "mean_interband_ε2_from_800_to_2500_nm": 57}, "structure": {"cell": {"a": 4.318, "b": 6.122, "c": 13.018}, "sites": [["V", "4g", 0, 0.2434, 0], ["V", "8l", 0, 0.2519, 0.3322], ["W", "2b", 0, 0.5, 0.5], ["W", "4i", 0, 0, 0.1683], ["W", "4j", 0.5, 0, 0.3383], ["Ge", "2c", 0.5, 0.5, 0]], "relaxed_in": "r²SCAN", "starting_structure": "a calculated one from the Alexandria database"}, "ground_state": {"method": "r²SCAN", "program": "dft", "energy_above_hull_meV_per_atom": 72, "magnetic_order": "none"}, "notes_on_the_results": {"notes": ["The free electrons' plasma energy is 3.83 eV (3.5 along a, 4.1 along b and 3.8 along c). The plasmon is given for light polarised along b, where the crystal conducts best. That polarisation's ε₁ first rises through zero at 0.77 eV, but with an ε₂ of 65 that is too damped to count as a plasmon. The lowest zero that is sharp, or has little loss, is the plasmon at 23.08 eV.", "For light polarised along b, the ε₂ of the transitions between bands is already over 1 at 0.3 eV, the lowest energy that is looked at, so no onset is given. A clear window, in which it stays under 1 just above the plasmon, is looked for only where the plasmon lies under 5 eV.", "At 633 nm, by axis, ε is −0.88 + 26i along a, −1.3 + 26i along b and 3.9 + 28i along c.", "The absorption of a small sphere of it in water has no strong, clear peak between 0.5 and 5 eV, but rises to 28 μm² per μm³ by 5 eV. The sphere's plasmon needs ε₁ near −3.5 and a small ε₂.", "From 0.55 eV to 1.11 eV, ε₁ is negative for one polarisation and positive for another, and that is the widest of several such stretches. But to count as hyperbolic it has to be larger in size than ε₂ in both, and no such range is 0.05 eV wide. Within that stretch it comes nearest at 0.67 eV, where ε is 7.3 + 77i along a, −7.1 + 72i along b and −6.4 + 81i along c."]}, "run_times": {"this_property": ["r²SCAN single point with independent-particle optics (12 atoms, 360 k-points, 180-point k-mesh for the optics, 191 bands, k·p interpolation between the k-points): 5.9 min on 4 vCPUs (Intel Xeon)."]}}